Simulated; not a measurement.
{"series": "CO* → C* + O* on θ-CuAl₂(001)", "what_changes": "the layer that covers the face", "about": "These values are gathered from the members' own records, and the series may have further members that aren't given here. A pair of members is compared in the methods that have both. The methods disagree on it if two put it in opposite orders, each by more than any stated margin, and it's otherwise too close to tell if one is within that margin. Signs are counted likewise. A percentage is null where the mean size is within the margin. Agreement between methods doesn't show that they're right.", "quantities": [{"quantity": "the top above the free molecule, in eV", "methods_and_checks": ["Plane-wave PAW DFT. rev-vdW-DF2 made the structures and vibrations, from starts that learned potentials proposed, and r²SCAN+rVV10, optB88-vdW and RPBE are single points on those structures. optB88-vdW is close kin to rev-vdW-DF2, so their agreement shows little. RPBE has no dispersion, so it binds large fragments too weakly, to the slab and to each other. A star marks what is adsorbed. Energies are electronic, with no zero-point energy unless they say so. PET-MAD ran with D3 dispersion. A covered cell keeps its whole layer, and no barrier to getting through that is counted. Against 15 barriers of small molecules on Ru, Rh, Ir and NiAl, derived from measurements (three are those of functionals that match molecular beams, one of them RPBE), the mean absolute error was 0.41 eV (46% of the mean size) in rev-vdW-DF2, 0.50 (55%) in r²SCAN+rVV10, 0.35 (39%) in optB88-vdW and 0.16 (18%) in RPBE. On average rev-vdW-DF2 put the 7 from the gas 0.56 eV (77%) too low, the 5 splittings on the surface 0.29 eV (31%) too low and the 3 recombinations 0.28 eV (22%) too high. In rev-vdW-DF2, 29 differences between them of over 0.2 eV (0.87 on average) were 58% off, and 86% had the right sign. So rev-vdW-DF2 missed our pass mark (0.2 eV and 25%, with differences under 50% off and 85% right in sign). RPBE met it. Trends between faces are barely tested. No measured case had a halogen, a precursor or a large ligand, or was on Mo or a silicide. That check is of clean faces. Among spectators only two values were checked, water's binding among O on Ru and CO's barrier to burning among O on Rh (with 0.44 of a layer, against the measured 0.5), and the mean absolute error was 0.18 eV (20% of the mean size) in rev-vdW-DF2, 0.33 (37%) in r²SCAN+rVV10, 0.18 (21%) in optB88-vdW and 0.27 (30%) in RPBE. These are too few for a pass."], "members": [{"member": "none", "rev-vdW-DF2": -0.44, "r²SCAN+rVV10": -0.65, "optB88-vdW": -0.5, "RPBE": 0.28}, {"member": "O*, 16 in the cell, or 10.9 a nm²", "note": "The saddle's mode hardly changes the reacting C–O distance, so it's mainly another motion, such as a turn, a slide or an approach to the slab. Its own record lists doubts. ", "rev-vdW-DF2": -0.62, "r²SCAN+rVV10": -0.98, "optB88-vdW": -0.56, "RPBE": 0.44}], "agreement": {"margin": 0.05, "all methods but RPBE": {"on_each_member's_sign": {"agree": 2, "disagree": 0}, "on_each_pair's_order": {"agree": 1, "disagree": 0}}, "all methods": {"on_each_member's_sign": {"agree": 0, "disagree": 2}, "on_each_pair's_order": {"agree": 0, "disagree": 1}}, "r²SCAN+rVV10 against rev-vdW-DF2": {"on_each_member's_sign": {"agree": 2, "disagree": 0}, "on_each_pair's_order": {"agree": 1, "disagree": 0}, "mean_difference": -0.285, "mean_absolute_difference_as_percent_of_the_mean_size": 53.8, "mean_absolute_difference_in_changes_between_members_as_percent_of_their_mean_size": 83.3}, "optB88-vdW against rev-vdW-DF2": {"on_each_member's_sign": {"agree": 2, "disagree": 0}, "on_each_pair's_order": {"agree": 1, "disagree": 0}, "mean_difference": 0.0, "mean_absolute_difference_as_percent_of_the_mean_size": 11.3, "mean_absolute_difference_in_changes_between_members_as_percent_of_their_mean_size": 66.7}, "RPBE against rev-vdW-DF2": {"on_each_member's_sign": {"agree": 0, "disagree": 2}, "on_each_pair's_order": {"agree": 0, "disagree": 1}, "mean_difference": 0.89, "mean_absolute_difference_as_percent_of_the_mean_size": 167.9, "mean_absolute_difference_in_changes_between_members_as_percent_of_their_mean_size": 188.9}}}]}